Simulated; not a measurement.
{"formula": "Bi2O2(SeO3)", "space_group": "Aem2", "property": "band gap", "method": {"name": "HSE06, without phonons or spin–orbit coupling, but for the values that name the coupling", "program": "dft", "known_error": "In our tests on 56 compounds of Tl, Pb or Bi, HSE06 without spin–orbit coupling missed the measured gap by 0.5 eV on average, and was usually too wide."}, "notes": ["The change that spin–orbit coupling makes to the gap is from HSE06 made self-consistent with it.", "In our tests on 16 gaps under 4 eV, HSE06 with the coupling was 0.2 eV narrower than measured on average, and it can be 1 eV narrower in an ionic crystal.", "Coordinates of k are in the reciprocal axes of the conventional cell."], "caution": "The crystal's structure or ground state is in some doubt; see the notes after the results.", "values": {"band_gap_eV": 4.06, "gap_type": "direct", "valence_top_at": "zone-boundary point k = (0.5, 1, 0)", "conduction_bottom_at": "zone-boundary point k = (0.5, 1, 0)", "least_direct_gap_eV": 4.06, "band_gap_with_spin_orbit_eV": 3.7, "gap_type_with_spin_orbit": "indirect", "least_direct_gap_with_spin_orbit_eV": 3.75}, "structure": {"cell": {"a": 11.324, "b": 16.244, "c": 5.475}, "sites": [["Bi", "4c", 0.1193, 0.25, 0], ["Bi", "4c", 0.379, 0.25, 0.4682], ["Bi", "8d", 0.1113, 0.0851, 0.4653], ["Se", "8d", 0.3599, 0.0852, 0.9533], ["O", "4a", 0, 0, 0.2499], ["O", "4c", 0.2045, 0.25, 0.3635], ["O", "8d", 0.0109, 0.1625, 0.1958], ["O", "8d", 0.2301, 0.0548, 0.0796], ["O", "8d", 0.3029, 0.1565, 0.7525], ["O", "8d", 0.4221, 0.1452, 0.1732]], "relaxed_in": "r²SCAN+rVV10", "starting_structure": "a measured one from the Crystallography Open Database"}, "ground_state": {"method": "r²SCAN+rVV10", "program": "dft", "energy_above_hull_meV_per_atom": 0, "band_gap_eV": 3.32, "band_gap_with_spin_orbit_eV": 2.98, "magnetic_order": "none"}, "notes_on_the_results": {"notes": ["The remaining notes are on the crystal's structure and ground state.", "The ground state's band edges weren't searched for again with spin–orbit coupling, so its gap with that may be too wide."]}, "run_times": {"this_property": ["HSE06 single point with band energies, 2 runs (32 atoms): 34 s (6 k-points, bands at 2 k-points) and 2.3 min (12 k-points, bands at 3 k-points) on 16 vCPUs.", "HSE06+SOC single point with band energies (32 atoms, 6 k-points, bands at 2 k-points): 2.6 min on 32 vCPUs (AMD EPYC).", "Together these used 2.2 vCPU-hours."]}}